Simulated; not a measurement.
{"formula": "Mo3Cr3Ga2", "space_group": "Pmm2", "property": "Bader charges", "method": {"name": "r²SCAN, with Bader's analysis of the density", "program": "our DFT code", "known_error": "In our tests on over 100 crystals, our DFT code's and VASP's mean charges of an element differed by 0.01 e in the median, and by about 0.3 e at most, in perchlorates, where our DFT code's match a calculation with all the electrons."}, "notes": ["Sites are numbered by element in the order of the structure's list, and are given only where an element's atoms differ by 0.05 e or more.", "A Bader charge is not an oxidation state: in a salt it's usually smaller, and in an alloy it also counts how the atoms share the space.", "Our own script averages the atoms' charges, and gives any maximum of the density on a bond between two like atoms of a non-metal or metalloid to those atoms.", "Electrons between the atoms, as in an electride, count as an atom's unless the density has a maximum there.", "The remaining notes are on the crystal's structure and ground state.", "r²SCAN puts the magnetic metals Cr, Fe and Co too low in energy beside many of their compounds, so one that has been made can seem unstable, most of all where that element is among its competing phases.", "r²SCAN can give a metal moments that are too large, or that the real one lacks, and can choose the wrong order.", "r²SCAN's large moments on Cr made several metals' volumes over 5% too large in our tests."], "caution": "The crystal's structure or ground state is in some doubt; see the notes after the results.", "structure": {"cell": {"a": 4.811, "b": 4.887, "c": 4.813}, "sites": [["Mo", "1a", 0, 0, 0], ["Mo", "2h", 0.5, 0.2517, 0.2488], ["Cr", "1a", 0, 0, 0.5066], ["Cr", "2f", 0.2485, 0.5, 0.7542], ["Ga", "1b", 0, 0.5, 0.2577], ["Ga", "1c", 0.5, 0, 0.7444]], "relaxed_in": "r²SCAN", "starting_structure": "a calculated one from the Open Quantum Materials Database"}, "values": {"mean_charges_e": {"Mo": -0.06, "Cr": 0.36, "Ga": -0.46}, "charges_of_unlike_sites_e": {"Mo1": -0.11, "Mo2": -0.04}, "mean_basin_volumes_Å3": {"Mo": 16.1, "Cr": 12.1, "Ga": 14.4}}, "ground_state": {"method": "r²SCAN", "program": "our DFT code", "energy_above_hull_meV_per_atom": 115, "magnetic_order": "ferrimagnetic"}, "notes_on_the_results": {"notes": ["The remaining notes are on the crystal's structure and ground state.", "In its magnetic order, a distortion shifts atoms by up to 0.03 Å, which is averaged out in the structure that is given."]}, "run_times": {"this_property": ["Our DFT code, r²SCAN single point with Bader charges (16 atoms, 350 k-points, spin-polarised): 88 s on 16 vCPUs (AMD EPYC)."]}}